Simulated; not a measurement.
{"formula": "Tb10B2Br15", "space_group": "P-1", "property": "Bader charges", "method": {"name": "r²SCAN+rVV10, with Bader's analysis of the density", "program": "our DFT code", "known_error": "In our tests on ten compounds of lanthanides with 4f in the core, our DFT code's charge on the lanthanide was 0.03 to 0.08 e higher than VASP's, and no other element's differed by more."}, "notes": ["Sites are numbered by element in the order of the structure's list, and are given only where an element's atoms differ by 0.05 e or more.", "A Bader charge is not an oxidation state: in a salt it's usually smaller, and in an alloy it also counts how the atoms share the space.", "Our own script averages the atoms' charges, and gives any maximum of the density on a bond between two like atoms of a non-metal or metalloid to those atoms.", "Electrons between the atoms, as in an electride, count as an atom's unless the density has a maximum there.", "The remaining notes are on the crystal's structure and ground state.", "Tb is calculated as trivalent, with its 4f electrons held in the core, so their moment and levels are left out. Its PAW file is pslibrary's, regenerated with an added f projector that was set by agreement with VASP."], "values": {"mean_charges_e": {"Tb": 1.61, "B": -2.39, "Br": -0.75}, "charges_of_unlike_sites_e": {"Tb1": 1.68, "Tb2": 1.5, "Tb3": 1.68, "Tb4": 1.63, "Tb5": 1.56, "Br1": -0.79, "Br2": -0.76, "Br3": -0.74, "Br4": -0.74, "Br5": -0.79, "Br6": -0.74, "Br7": -0.74, "Br8": -0.74}, "mean_basin_volumes_Å3": {"Tb": 17.9, "B": 23.0, "Br": 35.2}}, "structure": {"cell": {"a": 8.92, "b": 9.689, "c": 10.494, "alpha": 91.09, "beta": 114.54, "gamma": 110.93}, "sites": [["Tb", "2i", 0.1983, 0.5876, 0.7199], ["Tb", "2i", 0.2751, 0.9243, 0.9505], ["Tb", "2i", 0.3246, 0.2568, 0.1807], ["Tb", "2i", 0.4159, 0.9625, 0.6747], ["Tb", "2i", 0.4747, 0.2972, 0.9024], ["B", "2i", 0.4671, 0.8168, 0.8753], ["Br", "1a", 0, 0, 0], ["Br", "2i", 0.0627, 0.348, 0.2326], ["Br", "2i", 0.1139, 0.7038, 0.4655], ["Br", "2i", 0.1569, 0.0571, 0.698], ["Br", "2i", 0.2244, 0.4077, 0.9413], ["Br", "2i", 0.2811, 0.7562, 0.1802], ["Br", "2i", 0.3568, 0.1158, 0.4186], ["Br", "2i", 0.4059, 0.4573, 0.6496]], "relaxed_in": "r²SCAN+rVV10", "starting_structure": "a measured one from the Crystallography Open Database"}, "ground_state": {"method": "r²SCAN+rVV10", "program": "our DFT code", "energy_above_hull_meV_per_atom": 0, "magnetic_order_without_4f_moments": "none"}, "run_times": {"this_property": ["Our DFT code, r²SCAN+rVV10 single point with Bader charges (27 atoms, 144 k-points): 78 s on 16 vCPUs (AMD EPYC)."]}}